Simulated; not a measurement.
{"material": "amorphous SiO₂/largely crystalline HfO₂ with an oxide layer of 75% Ta and 25% Ba", "family": "dipole layers between amorphous silica and largely crystalline hafnia", "design": {"dopant": "Ta", "codopant": "Ba", "share": 25}, "added_cations_1e14_per_cm2": {"Ba": 1.81, "Ta": 5.44}, "method": "Learned potentials made this structure. NEP89 quenched the two films, and PET-MAD relaxed them, and then, with every mass set to 25 u, melted the middle of the stack at 5000 K, held it at 3200 K for 4.5 ps, cooled it to 1400 K in 9 ps and then to 100 K, and relaxed it. r²SCAN at 500 eV (PAW, Γ point, dipole correction) then relaxed it for up to 12 steps, towards 0.12 eV/Å. Atoms tagged 0 stayed where the potentials put them, and those tagged 2 moved as one body. The undoped stacks' and crystalline oxides' values were calculated beforehand in the DFT code, with the same PAW files. A threshold shift is the vacuum step of a blank, which is the same stack with a layer of HfO₂, less this stack's.", "check_against_measurements": "This method missed its check: for six elements, differences between mean shifts were 0.32 V off, where 0.25 was allowed and predicting no change gives 0.44. That supports a large change's direction, and not its size. The other quantities are unchecked. No measured shift was compared for Ba.", "limits": "There is no silicon channel, gate metal or fixed charge, and the layer was put at the interface by hand. The potentials have no explicit long-range electrostatics. PET-MAD's energies favour large dipoles more than r²SCAN's do, so it probably exaggerates differences between layers. The slab's free faces can set its gap. The melt's height is fixed by an assumed volume for each oxide, which the added thickness mostly repeats.", "note": "This is one small glass. Its step scatters from glass to glass by 0.6 to 1.2 V, depending on the layer, so only the mean of many is a prediction. A state's shares are as the DFT code divides it among the atoms, and another division would give other shares.", "zero_of_the_shifts": "The blank only adds HfO₂ to HfO₂, which should shift nothing, yet its vacuum step lies 0.26 ± 0.05 V from that of the stack with no layer, for an unknown cause. So the zero of these shifts is unsure by about that much, and those from the blank were mostly more negative than the measured ones.", "threshold_shift_of_all_cells_V": {"mean": -0.51, "standard_error": 0.082, "cells": 127, "mean_from_the_stack_with_no_layer": -0.246}, "r2SCAN": {"vacuum_step_hafnia_less_silica_eV": -1.75, "slab_gap_eV": 3.217, "highest_filled_state_shares": {"O": 0.93, "Si": 0.04, "Hf": 0.0, "Ta": 0.02, "Ba": 0.01}, "lowest_empty_state_shares": {"O": 0.35, "Si": 0.01, "Hf": 0.08, "Ta": 0.55, "Ba": 0.0}, "threshold_shift_V": 0.288, "largest_force_left_eV_per_angstrom": 0.106, "dopants": {"Ba": {"effective_coordination_number": 5.33, "oxygen_bond_angstrom": 2.687, "share_of_its_oxygens_on_Si": 0.36, "share_of_its_oxygens_on_Hf": 0.55}, "Ta": {"effective_coordination_number": 4.88, "oxygen_bond_angstrom": 1.937, "share_of_its_oxygens_on_Si": 0.23, "share_of_its_oxygens_on_Hf": 0.58}}, "Si_O_Si_bridges": 44, "oxygens_on_one_Si": 8, "O_O_bonds": 0}, "structure_from_the_learned_potentials": {"cell_angstrom": [10.5, 10.5, 30.0], "elements": "O Si O O O O O O O O O O O Si Si Si O O Si Si O O O O Si Si O Si Si O Si O Si O O O O Si O Si Si O O O Si O O O O O Si O O O O O O O Si O Si O Si O O Si Si Si Si O O O Hf O O Hf Hf O O O O O O O O O O O O Hf O O O Hf O Hf O O O O O O Hf O Hf O O Hf Hf Hf O O Hf O O O Hf Hf O O O O Hf O Hf Hf O Hf O Hf O Hf O O Hf Hf O O O Hf O O O Hf Ta O Ta O Ta O O O O Ba O O Ba O O O Ta Ta Ta O O O O O O", "tags": "0110011100010000110011011111000110010011100000101001011000011110001100111112112222211121222111121121222111221121222211221121212211222112221112121111111111111111111111111", "positions_angstrom": [[9.02, 7.674, 6.192], [8.759, 8.383, 12.349], [3.656, 7.544, 10.624], [6.569, 7.898, 8.802], [5.704, 0.952, 7.844], [4.592, 9.851, 13.849], [8.893, 9.092, 19.073], [2.819, 1.543, 9.943], [7.184, 9.766, 6.254], [5.627, 4.313, 5.626], [6.888, 3.154, 7.511], [8.779, 4.242, 12.472], [9.786, 10.264, 6.152], [10.114, 6.482, 6.53], [3.222, 9.884, 6.472], [6.782, 3.162, 5.882], [10.162, 7.827, 13.005], [2.226, 8.908, 12.913], [4.653, 4.762, 6.892], [9.652, 3.538, 6.166], [5.547, 5.859, 10.441], [1.129, 7.349, 10.978], [3.261, 10.345, 8.024], [2.808, 5.132, 11.17], [4.132, 6.11, 11.226], [2.225, 7.876, 9.895], [1.924, 9.479, 9.893], [1.199, 7.667, 12.567], [9.175, 4.836, 8.788], [6.327, 1.685, 5.392], [5.993, 0.391, 6.32], [7.433, 10.299, 10.308], [5.388, 0.635, 13.225], [0.166, 2.249, 6.025], [3.303, 5.57, 6.467], [2.48, 4.094, 13.795], [5.41, 5.811, 7.858], [2.508, 6.942, 6.884], [7.669, 7.953, 13.418], [4.133, 1.914, 10.828], [7.772, 8.862, 9.552], [2.224, 7.022, 8.477], [3.272, 8.268, 6.392], [9.987, 6.098, 8.122], [8.67, 9.215, 6.682], [1.891, 0.118, 5.851], [8.425, 7.962, 10.771], [4.352, 3.371, 7.728], [5.375, 2.481, 9.92], [10.084, 5.055, 5.72], [0.534, 0.724, 6.554], [9.815, 4.225, 10.101], [1.067, 7.062, 6.173], [4.653, 0.732, 11.778], [4.514, 6.003, 12.822], [8.748, 9.251, 8.304], [8.274, 3.358, 5.311], [9.363, 3.619, 7.75], [5.638, 2.512, 8.317], [3.579, 2.932, 11.917], [8.11, 0.577, 11.621], [5.341, 4.115, 18.882], [9.686, 3.419, 11.51], [4.597, 10.316, 5.752], [0.81, 0.624, 8.184], [6.348, 6.304, 9.057], [2.296, 3.889, 12.139], [3.172, 9.141, 14.215], [2.168, 0.381, 9.074], [7.698, 5.417, 9.052], [5.286, 1.676, 14.522], [0.838, 3.291, 11.838], [0.266, 8.182, 18.826], [5.198, 9.167, 18.944], [0.351, 9.781, 17.366], [1.962, 0.822, 24.257], [1.919, 10.484, 20.565], [0.204, 4.165, 20.915], [3.711, 7.22, 24.688], [3.711, 10.028, 24.629], [7.21, 10.029, 24.637], [7.212, 1.971, 24.687], [3.711, 4.778, 24.634], [8.256, 5.578, 16.06], [7.084, 8.961, 21.002], [3.661, 6.148, 20.96], [8.951, 4.825, 22.681], [8.811, 1.404, 18.902], [8.96, 7.546, 22.873], [8.96, 0.824, 24.259], [5.46, 10.073, 22.675], [5.521, 1.39, 18.928], [1.607, 6.716, 19.557], [5.454, 10.403, 20.562], [0.282, 8.951, 20.87], [1.961, 6.072, 24.261], [5.495, 6.795, 19.511], [7.316, 6.166, 20.939], [8.95, 10.073, 22.675], [3.999, 0.004, 16.956], [7.209, 4.78, 24.642], [5.46, 4.824, 22.68], [5.462, 0.823, 24.261], [0.214, 4.197, 16.977], [5.482, 5.162, 20.635], [3.716, 8.979, 21.076], [3.711, 1.968, 24.687], [0.212, 3.409, 23.161], [7.346, 7.674, 19.465], [2.039, 4.971, 20.511], [1.959, 4.82, 22.679], [4.132, 2.769, 17.026], [3.713, 8.658, 23.158], [1.962, 2.294, 22.869], [5.461, 7.545, 22.876], [1.958, 10.069, 22.674], [4.104, 4.931, 17.312], [8.823, 4.883, 20.57], [0.209, 10.028, 24.627], [0.212, 7.22, 24.687], [3.782, 7.782, 14.962], [6.374, 10.189, 16.249], [0.212, 8.657, 23.157], [8.4, 4.118, 18.691], [7.211, 3.414, 23.164], [9.064, 0.028, 20.53], [7.213, 7.222, 24.689], [3.712, 3.409, 23.161], [0.263, 1.019, 20.779], [5.218, 8.652, 17.017], [0.213, 1.969, 24.686], [8.96, 6.075, 24.264], [5.464, 2.296, 22.875], [7.201, 3.583, 20.876], [3.571, 7.638, 19.57], [5.462, 6.074, 24.265], [8.961, 2.297, 22.873], [0.21, 4.779, 24.632], [2.186, 9.178, 18.886], [3.774, 2.483, 19.233], [3.707, 3.623, 20.996], [1.961, 7.543, 22.871], [6.937, 7.778, 17.418], [7.211, 8.663, 23.161], [7.313, 2.395, 19.065], [2.202, 1.262, 18.722], [1.96, 0.178, 17.069], [10.324, 7.09, 17.139], [9.391, 5.432, 17.4], [1.532, 1.754, 16.121], [9.098, 9.989, 12.308], [6.95, 0.742, 12.791], [8.976, 1.902, 11.27], [8.757, 8.881, 15.732], [3.939, 7.021, 17.576], [6.912, 2.33, 17.101], [7.135, 5.378, 13.7], [3.726, 1.012, 20.744], [2.682, 4.24, 18.723], [4.928, 5.277, 15.484], [3.412, 5.909, 14.456], [5.428, 1.386, 16.42], [1.239, 3.518, 15.488], [10.381, 3.334, 14.45], [2.459, 5.16, 16.02], [2.214, 9.804, 15.325], [9.195, 6.48, 19.273], [7.197, 1.015, 20.679], [1.826, 6.523, 13.514]]}, "structure_after_r2SCAN": {"cell_angstrom": [10.5, 10.5, 30.0], "elements": "O Si O O O O O O O O O O O Si Si Si O O Si Si O O O O Si Si O Si Si O Si O Si O O O O Si O Si Si O O O Si O O O O O Si O O O O O O O Si O Si O Si O O Si Si Si Si O O O Hf O O Hf Hf O O O O O O O O O O O O Hf O O O Hf O Hf O O O O O O Hf O Hf O O Hf Hf Hf O O Hf O O O Hf Hf O O O O Hf O Hf Hf O Hf O Hf O Hf O O Hf Hf O O O Hf O O O Hf Ta O Ta O Ta O O O O Ba O O Ba O O O Ta Ta Ta O O O O O O", "tags": "0110011100010000110011011111000110010011100000101001011000011110001100111112112222211121222111121121222111221121222211221121212211222112221112121111111111111111111111111", "positions_angstrom": [[9.02, 7.674, 6.192], [8.76, 8.449, 12.296], [3.656, 7.564, 10.585], [6.569, 7.898, 8.802], [5.704, 0.952, 7.844], [4.616, 9.96, 13.808], [8.931, 9.302, 18.874], [2.82, 1.572, 9.902], [7.184, 9.766, 6.254], [5.627, 4.313, 5.626], [6.888, 3.154, 7.511], [8.75, 4.183, 12.435], [9.786, 10.264, 6.152], [10.114, 6.482, 6.53], [3.222, 9.884, 6.472], [6.782, 3.162, 5.882], [10.165, 7.938, 12.98], [2.238, 9.0, 12.804], [4.653, 4.762, 6.892], [9.652, 3.538, 6.166], [5.545, 5.853, 10.419], [1.113, 7.37, 10.947], [3.261, 10.345, 8.024], [2.801, 5.135, 11.082], [4.118, 6.12, 11.155], [2.217, 7.891, 9.874], [1.92, 9.492, 9.893], [1.193, 7.757, 12.516], [9.175, 4.836, 8.788], [6.327, 1.685, 5.392], [5.993, 0.391, 6.32], [7.401, 10.31, 10.262], [5.401, 0.729, 13.142], [0.166, 2.249, 6.025], [3.303, 5.57, 6.467], [2.484, 4.19, 13.713], [5.41, 5.811, 7.858], [2.508, 6.942, 6.884], [7.65, 8.047, 13.349], [4.128, 1.942, 10.787], [7.757, 8.869, 9.531], [2.224, 7.022, 8.477], [3.272, 8.268, 6.392], [9.987, 6.098, 8.122], [8.67, 9.215, 6.682], [1.891, 0.118, 5.851], [8.442, 7.989, 10.738], [4.352, 3.371, 7.728], [5.391, 2.514, 9.917], [10.084, 5.055, 5.72], [0.534, 0.724, 6.554], [9.854, 4.273, 10.096], [1.067, 7.062, 6.173], [4.645, 0.74, 11.704], [4.507, 6.038, 12.735], [8.748, 9.251, 8.304], [8.274, 3.358, 5.311], [9.363, 3.619, 7.75], [5.638, 2.512, 8.317], [3.582, 2.95, 11.891], [8.104, 0.621, 11.534], [5.424, 4.298, 18.7], [9.696, 3.414, 11.466], [4.597, 10.316, 5.752], [0.81, 0.624, 8.184], [6.348, 6.304, 9.057], [2.295, 3.909, 12.075], [3.186, 9.238, 14.104], [2.168, 0.381, 9.074], [7.698, 5.417, 9.052], [5.286, 1.834, 14.373], [0.847, 3.276, 11.806], [0.307, 8.386, 18.624], [5.284, 9.366, 18.738], [0.367, 9.994, 17.214], [2.018, 1.08, 24.046], [1.971, 10.709, 20.357], [0.259, 4.404, 20.719], [3.767, 7.478, 24.478], [3.767, 10.285, 24.418], [7.266, 10.287, 24.426], [7.269, 2.229, 24.476], [3.768, 5.036, 24.423], [8.344, 5.744, 15.852], [7.141, 9.208, 20.796], [3.721, 6.377, 20.753], [9.008, 5.082, 22.47], [8.866, 1.64, 18.689], [9.016, 7.804, 22.662], [9.017, 1.082, 24.048], [5.516, 10.33, 22.464], [5.573, 1.587, 18.713], [1.66, 6.937, 19.366], [5.506, 10.625, 20.347], [0.335, 9.183, 20.661], [2.018, 6.33, 24.05], [5.546, 6.988, 19.297], [7.372, 6.405, 20.732], [9.007, 10.331, 22.464], [4.054, 0.196, 16.786], [7.266, 5.038, 24.432], [5.517, 5.082, 22.469], [5.519, 1.081, 24.05], [0.287, 4.385, 16.899], [5.54, 5.381, 20.436], [3.772, 9.215, 20.86], [3.767, 2.226, 24.476], [0.268, 3.667, 22.95], [7.385, 7.899, 19.263], [2.1, 5.201, 20.311], [2.015, 5.078, 22.468], [4.161, 2.963, 16.864], [3.77, 8.916, 22.947], [2.018, 2.552, 22.658], [5.518, 7.803, 22.665], [2.015, 10.327, 22.463], [4.198, 5.138, 17.173], [8.882, 5.123, 20.368], [0.265, 10.286, 24.416], [0.268, 7.478, 24.476], [3.809, 7.878, 14.81], [6.444, 10.411, 16.104], [0.268, 8.915, 22.946], [8.434, 4.356, 18.5], [7.268, 3.672, 22.953], [9.107, 0.26, 20.308], [7.269, 7.48, 24.478], [3.768, 3.667, 22.95], [0.309, 1.235, 20.57], [5.291, 8.852, 16.813], [0.269, 2.227, 24.475], [9.016, 6.332, 24.053], [5.52, 2.554, 22.664], [7.265, 3.822, 20.682], [3.627, 7.855, 19.366], [5.519, 6.331, 24.054], [9.018, 2.555, 22.662], [0.266, 5.036, 24.421], [2.247, 9.389, 18.67], [3.816, 2.685, 19.042], [3.776, 3.856, 20.802], [2.018, 7.801, 22.66], [6.996, 7.961, 17.213], [7.267, 8.921, 22.95], [7.363, 2.624, 18.864], [2.245, 1.466, 18.548], [2.011, 0.332, 16.921], [10.385, 7.3, 16.937], [9.455, 5.639, 17.212], [1.592, 1.885, 15.938], [9.097, 10.051, 12.237], [6.958, 0.832, 12.702], [8.995, 1.913, 11.143], [8.829, 9.106, 15.563], [3.988, 7.235, 17.394], [6.95, 2.575, 16.912], [7.138, 5.465, 13.576], [3.785, 1.24, 20.557], [2.75, 4.446, 18.555], [4.989, 5.433, 15.355], [3.42, 6.019, 14.359], [5.47, 1.585, 16.276], [1.27, 3.665, 15.388], [10.372, 3.505, 14.413], [2.515, 5.295, 15.926], [2.228, 9.876, 15.223], [9.259, 6.709, 19.075], [7.241, 1.264, 20.472], [1.809, 6.617, 13.462]]}, "run_times": ["melt and quench of 2 cells with the learned potential PET-MAD, 64 runs (169 atoms): 2,035 to 5,130 s each on 4 vCPUs (AMD EPYC, Intel Xeon).", "r²SCAN relaxation, 128 runs (169 atoms): 124 to 1,449 s each on 16 vCPUs (AMD EPYC, Intel Xeon).", "HSE06 single point, 4 runs (169 atoms): 440 to 736 s each on 16 vCPUs (AMD EPYC, Intel Xeon)."]}